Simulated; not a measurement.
{"formula": "Al2WO6", "space_group": "P-31m", "property": "Seebeck coefficient against doping and temperature", "of": {"carriers": "electrons"}, "method": {"name": "Boltzmann equation at a constant relaxation time, on HSE06's bands with spin–orbit coupling, as our own script fitted them to its levels and r²SCAN's", "program": "The DFT code and BoltzTraP2 26.3.1", "known_error": "In our only tests with gaps over 1 eV in r²SCAN, on three oxides and TiCoSb, whose gaps reach 2.2 eV, it fell short of all 14 measured coefficients, typically by a third."}, "notes": ["BoltzTraP2 interpolated the bands from 222 k-points that symmetry leaves distinct, and misses further points near the edges by about 1 meV.", "Each mass is that of one parabolic band with as many electrons and the same conductivity or Seebeck coefficient.", "The values without an axis are for grains of all orientations side by side.", "While one sign of carrier conducts, the coefficient depends on how the relaxation time changes with energy, and not on its length. The second set of values has scattering in proportion to the density of states, which in doped crystals missed measurements by more, nearly always falling short, and sometimes had the wrong sign.", "Doping only moves the Fermi level in the static crystal's bands, which is crude at 10²¹ per cm³. Phonon drag and polarons are left out, and whether the crystal can be so doped or so heated isn't calculated.", "The remaining notes are on the crystal's structure and ground state.", "The gap in r²SCAN is typically 20 to 30% too narrow, by our tests."], "caution": "Some of these results are doubtful; see the notes after them.", "values": {"net_doping_per_cm3": [1e+18, 1e+19, 1e+20, 1e+21], "seebeck_coefficient_microvolt_per_K": {"300 K": [-726, -527, -331, -150], "600 K": [-806, -607, -409, -215], "900 K": [-841, -643, -444, -247]}, "seebeck_coefficient_with_scattering_by_density_of_states_microvolt_per_K": {"300 K": [-668, -470, -276, -111], "600 K": [-765, -567, -370, -183], "900 K": [-812, -614, -416, -222]}, "seebeck_coefficient_by_axis_microvolt_per_K": {"a": {"300 K": [-737, -539, -343, -160], "600 K": [-817, -618, -420, -225], "900 K": [-849, -650, -452, -254]}, "c": {"300 K": [-706, -508, -312, -132], "600 K": [-782, -584, -386, -192], "900 K": [-823, -624, -426, -230]}}, "conductivity_over_relaxation_time_1e18_per_ohm_m_s": {"300 K": [0.0097, 0.097, 0.97, 9.5], "600 K": [0.009, 0.09, 0.9, 8.8], "900 K": [0.0081, 0.081, 0.81, 7.9]}, "conductivity_over_relaxation_time_by_axis_1e18_per_ohm_m_s": {"a": {"300 K": [0.009, 0.09, 0.9, 9.3], "600 K": [0.0091, 0.091, 0.91, 9.2], "900 K": [0.0087, 0.087, 0.86, 8.6]}, "c": {"300 K": [0.011, 0.11, 1.1, 9.8], "600 K": [0.0087, 0.087, 0.86, 8.0], "900 K": [0.0071, 0.071, 0.71, 6.7]}}, "fermi_level_above_the_conduction_band_bottom_eV": {"300 K": [-0.15, -0.09, -0.03, 0.05], "600 K": [-0.36, -0.24, -0.12, 0.01], "900 K": [-0.59, -0.41, -0.23, -0.04]}, "conductivity_mass_in_electron_masses": {"300 K": [2.9, 2.9, 2.9, 3.0], "600 K": [3.1, 3.1, 3.1, 3.2], "900 K": [3.5, 3.5, 3.5, 3.6]}, "seebeck_mass_in_electron_masses": {"300 K": [6.0, 6.0, 6.1, 6.1], "600 K": [5.6, 5.6, 5.6, 5.5], "900 K": [4.9, 4.9, 4.9, 4.8]}, "highest_power_factor_over_relaxation_time_1e10_W_per_m_K2_s": {"300 K": 21, "600 K": 41, "900 K": 48}, "doping_at_that_power_factor_per_cm3": {"300 K": 1e+21, "600 K": 1e+21, "900 K": 1e+21}, "seebeck_coefficient_at_that_power_factor_microvolt_per_K": {"300 K": -150, "600 K": -215, "900 K": -247}, "gap_of_these_bands_eV": 3.71}, "structure": {"cell": {"a": 4.755, "c": 4.274}, "sites": [["Al", "2c", "1/3", "2/3", 0], ["W", "1b", 0, 0, 0.5], ["O", "6k", 0.331, 0, 0.2405]], "relaxed_in": "r²SCAN", "starting_structure": "a calculated one, made by putting other elements into a structure from the Materials Project or the Crystallography Open Database and relaxing it with the learned potential PET-OMat"}, "ground_state": {"method": "r²SCAN", "program": "dft", "energy_above_hull_meV_per_atom": 35, "magnetic_order": "none"}, "notes_on_the_results": {"notes": ["The bands are r²SCAN's, corrected by a fit to HSE06's own levels at 61 k-points. Near the edges the fit misses a point that is left out of it by about 1 meV, on average.", "The bands have a gap of 3.71 eV, against a gap of 2.72 eV in r²SCAN with spin–orbit coupling.", "Within 0.3 eV of their bottom, the conduction bands have minima at a point near k = (0.67, −0.33, 0.38) (2 valleys) and at a point near k = (0.67, −0.33, 0.32) (2 valleys, 0.29 eV higher). Here k is in the reciprocal axes of the conventional cell. Valleys with a barrier of under 15 meV between them count as one.", "The highest power factor is sought among the dopings of 10¹⁷ to 10²¹ per cm³ that give the coefficient the carriers' own sign, and leave the Fermi level within 0.5 eV of the gap. At 300, 600 and 900 K it is still rising at one of those limits.", "The remaining notes are on the crystal's structure and ground state.", "Another structure of this formula, one from Alexandria in space group P4_2/mnm, lies 22 meV per atom below the crystal."]}, "run_times": {"this_property": ["r²SCAN+SOC single point with band energies, 3 runs (9 atoms, 150 k-points): from 7 s (bands at 29 k-points) to 13 s (bands at 158 k-points) on 16 vCPUs (AMD EPYC), summing to 29 s.", "r²SCAN+SOC single point with band energies, 2 runs (9 atoms, 150 k-points, bands at 14 k-points): 8 to 9 s each on 4 vCPUs (AMD EPYC).", "Gaussian-process model of a hybrid's correction to the bands, 3 runs: 1 s each on 4 vCPUs (Intel Xeon), summing to 3 s.", "HSE06+SOC single point with band energies, 2 runs (9 atoms, 80 k-points, light settings): 47 s (bands at 20 k-points) and 54 s (bands at 27 k-points) on 16 vCPUs (AMD EPYC).", "BoltzTraP2, band interpolation and Boltzmann transport (9 atoms, 8 bands, 222 irreducible k-points): 10 s on 4 vCPUs (Intel Xeon).", "BoltzTraP2, band interpolation and search for valleys (9 atoms, 8 bands, 222 irreducible k-points): 4 s on 4 vCPUs (Intel Xeon).", "Together these used 37 vCPU-minutes."]}}